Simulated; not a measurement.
{"formula": "AgTaO3", "space_group": "R3c", "property": "relaxed structure and formation energy", "method": {"name": "r²SCAN", "program": "dft", "known_error": "On oxides and halides in our tests, it missed measured formation enthalpies by 0.07 eV per atom and volumes by 1% on average. Its competing phases and elements may have used one too. Put on one zero, their energies agreed within 0.13 meV per atom in nine of ten, but about one magnetic run in fifty ended in another state."}, "notes": ["A learned potential took the relaxation's first steps, and DFT finished it. No distortion of lower symmetry was looked for, except any that an order of spins or orbitals brings, so the crystal may be unstable against one.", "The values with spin–orbit coupling rest on a further run, with no atom moved. All the others leave it out.", "The hull is built from a list of measured and predicted phases of these elements, in the same method. Most of those were relaxed by a learned potential and then loosely by DFT, which in a few left the potential's cell as it was.", "In our tests the cohesive energies of 22 transition metals missed by 0.4 eV per atom on average, and a compound carries its elements' errors in proportion.", "The crystal's structure is within 0.1 Å of space group R-3c.", "The formation energy is relative to fcc Ag, bcc Ta and O₂ molecules.", "r²SCAN puts Cu's and Ag's filled d levels too high, so such a compound's gap is typically 0.8 to 1.5 eV too narrow, and can close."], "structure": {"cell": {"a": 5.522, "c": 13.766}, "sites": [["Ag", "6a", 0, 0, 0], ["Ta", "6a", 0, 0, 0.2511], ["O", "18b", -0.0006, 0.4417, 0.4982]], "relaxed_in": "r²SCAN", "before_relaxation": {"source": "a measured one from the Crystallography Open Database", "space_group": "R3c", "cell": {"a": 5.528, "c": 13.716}, "sites": [["Ag", "6a", 0, 0, 0], ["Ta", "6a", 0, 0, 0.2492], ["O", "18b", 0.0097, 0.4499, 0.4982]]}}, "values": {"formation_energy_eV_per_atom": -2.232, "energy_above_hull_meV_per_atom": 0, "cohesive_energy_eV_per_atom": 6.1, "band_gap_eV": 2.34, "gap_is_direct": false, "least_direct_gap_eV": 2.43, "density_g_per_cm3": 9.23, "volume_Å3_per_atom": 12.12, "magnetic_order": "none", "formation_energy_with_spin_orbit_eV_per_atom": -2.226, "band_gap_with_spin_orbit_eV": 2.28, "least_direct_gap_with_spin_orbit_eV": 2.29, "dimensions_of_bonding": 3, "is_polar": false, "nearest_neighbours_Å": {"Ta–O": 1.97, "Ag–O": 2.44}, "neighbours": {"Ag": "9 O (3 at 2.44, 3 at 2.79 and 3 at 2.83 Å) [3 more O at 3.08 Å]", "Ta": "6 O (3 at 1.97 and 3 at 2.01 Å) [TaO₆ octahedron]", "O": "2 Ta at 1.97 and 2.01 Å (161° apart) and 3 Ag (1 at 2.44, 1 at 2.79 and 1 at 2.83 Å)"}, "shortest_distances_of_other_pairs_Å": {"Ag–Ta": 3.38, "Ag–Ag": 3.93, "Ta–Ta": 3.93}, "lowest_mixture_of_other_formulas": [{"formula": "Ag2Ta4O11", "space_group": "R-3c", "share_of_atoms": 0.85, "formation_energy_eV_per_atom": -2.598, "structure_is_from": "the Materials Project"}, {"formula": "Ag2O", "space_group": "Pn-3m", "share_of_atoms": 0.15, "formation_energy_eV_per_atom": -0.148, "structure_is_from": "the Materials Project"}], "energy_above_that_mixture_meV_per_atom": -1}, "measured": ["Measured at an unlisted temperature: a = 5.528 Å and c = 13.716 Å (Zeitschrift für Kristallographie 177, 53, 1986; COD 8103400). The relaxed volume is 0.1% larger. In the measured cell, the relaxed fractional coordinates put every atom within 0.06 Å of its measured place.", "Measured on AgTaO3 (perovskite type): density 9.244 g/cm³ (X-ray cell volume).", "Measured: volume 12.10 Å³/atom (diffraction)."], "notes_on_the_results": {"notes": ["Through its 9 O, Ag shares faces with 2 Ta, edges with 6 Ag and 6 Ta, and corners with 6 Ag. Through its 6 O, Ta shares faces with 2 Ag, edges with 6 Ag, and corners with 6 Ta (Ta–O–Ta 161°).", "Another structure of this formula, one from the Materials Project in space group Pm-3m, lies 17 meV per atom above the crystal.", "No moments survive from a start with parallel spins.", "The band gap is indirect, from a point near k = (0.53, 0, 0.11) to the zone-boundary point k = (0, 0.5, 1). The least direct gap lies at the zone-boundary point k = (0, 0.5, 1). Here k is in the reciprocal axes of the conventional cell."]}, "run_times": {"relaxation_and_ground_state": ["r²SCAN single point, 2 runs (10 atoms, 4×4×4 k-mesh): 5 s and 6 s (spin-polarised) on 4 vCPUs (AMD EPYC).", "r²SCAN relaxation (10 atoms, 4×4×4 k-mesh, 6 steps): 8 s on 4 vCPUs (AMD EPYC).", "r²SCAN relaxation (10 atoms, 7×7×7 k-mesh, 2 steps): 8 s on 16 vCPUs (AMD EPYC).", "r²SCAN single point with band energies, 2 runs (10 atoms, 4×4×4 k-mesh): 6 s (bands at 18 k-points) and 9 s (bands at 62 k-points) on 4 vCPUs (AMD EPYC).", "r²SCAN+SOC single point with band energies (10 atoms, 4×4×4 k-mesh, bands at 10 k-points): 12 s on 4 vCPUs (AMD EPYC).", "Together these used 5.2 vCPU-minutes."]}}